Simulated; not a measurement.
{"formula": "CoNi", "space_group": "P-6m2", "property": "magnetic ground state among collinear orders", "method": {"name": "r²SCAN", "program": "dft", "known_error": "On metals of V to Ni other than oxides and halides in our tests, it told rightly whether a magnet has a net moment or is an antiferromagnet in 82 of 96, made strong magnets' net moments 14% too large on average, and gave moments to 13 of 22 that have no magnetic order. Its competing phases and elements may have used any of our builds. Put on one zero, their energies agreed within 0.13 meV per atom in nine of ten, but about one magnetic run in fifty ended in another state."}, "notes": ["The moments are spins alone, and a site's is that within a sphere whose radius is about 0.4 of its atom's shortest bond.", "Moments that are too large can reverse the polarisation's sign, as they do in iron.", "r²SCAN puts the magnetic metals Cr, Fe and Co too low in energy beside many of their compounds, so one that has been made can seem unstable, most of all where that element is among its competing phases.", "In our tests r²SCAN made most magnetic metals' net moments too large, a few by over half. A weak moment can be several times too large, and even a large one may not be real."], "caution": "Some of these results are doubtful; see the notes after them.", "structure": {"cell": {"a": 2.462, "c": 4.032}, "sites": [["Co", "1a", 0, 0, 0], ["Ni", "1d", "1/3", "2/3", 0.5]], "relaxed_in": "r²SCAN", "starting_structure": "a calculated one from the Alexandria database"}, "values": {"magnetic_order": "ferromagnetic", "kind_of_order_is_decided_in_this_method": true, "net_moment_μB_per_formula_unit": 2.56, "magnetisation_T": 1.41, "site_moments_μB": {"Co": 1.98, "Ni": 0.79}, "spin_polarisation_at_fermi_level_percent": -71, "list_of_orders": [{"order": "parallel spins", "energy_meV_per_magnetic_atom": 0}, {"order": "spins opposed in none of the Co–Co pairs at 2.46 Å, half of the Co–Ni pairs at 2.47 Å, half at 3.49 Å and all of the Co–Co pairs at 4.03 Å (0.5 μB on Ni)", "energy_meV_per_magnetic_atom": 115}, {"order": "spins opposed in none of the Co–Co pairs at 2.46 Å and all at 4.03 Å (no moment on Ni)", "energy_meV_per_magnetic_atom": 124}]}, "measured": ["Measured on NiCo (Fm-3m): ordered moment 1.8 μB (for Co, neutron diffraction).", "Measured on CoNi (alloy, Fm-3m): ordered moment 0.65 μB (for Ni, neutron diffuse scattering).", "Measured on CoNi (alloy, Fm-3m): ordered moment 1.8 μB (for Co, neutron diffuse scattering).", "Measured on NiCo (Fm-3m): ordered moment 0.6 μB (for Ni, neutron diffraction).", "Measured on NiCo (Fm-3m): saturation moment per atom 1.2 μB (extrapolated to 0 K and infinite field, magnetic induction).", "Measured on CoNi (alloy, Fm-3m): saturation moment per atom 1.235 μB (magnetic induction).", "Measured on Co0.5Ni0.5 (alloy, Fm-3m): saturation moment per atom 1.14 μB."], "ground_state": {"method": "r²SCAN", "program": "dft", "energy_above_hull_meV_per_atom": 31}, "notes_on_the_results": {"notes": ["By their coarse meshes of k-points, the list's energies can be several meV off.", "The polarisation is averaged over about 0.1 eV, and is negative since it favours the minority spin.", "The crystal lies 31 meV per atom above another structure of this formula, one from our own calculations in space group Pmma.", "This is the lowest state found from ten collinear starts. The list's distances and energies, per Co or Ni atom, are from rougher runs with fewer k-points, on the structure relaxed from parallel spins. With the two compared states relaxed and with the full k-points, the best other state lies 110 meV per Co or Ni atom higher. The list leaves out further states, from +206 up."]}}